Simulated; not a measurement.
{"formula": "Ba2TiNbS6", "space_group": "R-3m", "property": "orbital make-up of the electronic states", "method": {"name": "r²SCAN, with Löwdin's projections of the states", "program": "our DFT code", "known_error": "In our tests on 61 crystals, our DFT code and VASP agreed within 0.05 eV on a centre and 1 point on a share nine times in ten, but another choice of orbitals often changes a share by 10 to 60% of itself, and typically moves a centre by 0.1 eV, or by 0.3 for an early metal's d and 0.7 for a metal's p."}, "notes": ["Our DFT code projects the states on free atoms' orbitals, made orthogonal by Löwdin's method, and our own script averages over energy, so counts and shares are approximate.", "A shell's centre is the mean energy of the middle 80% of its filled states, over all its element's atoms, and its marks are the means around their 10% and 90% points. Its count includes its share of the bonds, so a formally empty shell has one too.", "Energies are from the valence-band top, and states are counted down to −17 eV. A shell may have gaps between its marks, so its centre is a mean and needn't be a level. Weight in a distant band can pull a mark far out, and the centre too.", "The shares of the highest filled and the lowest empty state are means over any states that are degenerate with them. Those within 0.3 eV can differ, since a flatter band nearby can outweigh that state.", "The rest of the states lies in shells that aren't named, such as most elements' outer s, or in no orbital, as between the atoms. Most metals' empty p shells aren't projected on, so their neighbours' counts and shares take in part of that weight.", "The empty d shell of Ba is projected on for the shares, and not for the counts.", "The d shell of Ba is wide enough to take in part of the neighbours' states, so its weight in the filled states can be too high.", "These states are calculated without spin–orbit coupling, which would split Ba 5p."], "caution": "The crystal's structure or ground state is in some doubt; see the notes after the results.", "values": {"filled_shells": {"Ba 5p": {"electrons_per_atom": 6.0, "centre_eV": -13.2, "lower_mark_eV": -13.8, "upper_mark_eV": -12.4}, "Ti 3d": {"electrons_per_atom": 2.7, "centre_eV": null, "lower_mark_eV": null, "upper_mark_eV": -0.7}, "Nb 4d": {"electrons_per_atom": 3.9, "centre_eV": null, "lower_mark_eV": null, "upper_mark_eV": -1.3}, "S 3p": {"electrons_per_atom": 4.9, "centre_eV": -2.95, "lower_mark_eV": -4.7, "upper_mark_eV": -1.1}}, "shares_within_0.3_eV_of_the_valence_band_top_percent": {"S 3p": 36, "Ti 3d": 32, "Nb 4d": 27, "Ba 5d": 2, "the rest": 3}, "shares_within_0.3_eV_of_the_conduction_band_bottom_percent": {"Nb 4d": 42, "Ti 3d": 29, "S 3p": 21, "Ba 5d": 4, "the rest": 5}, "shares_of_the_highest_filled_state_percent": {"S 3p": 35, "Ti 3d": 34, "Nb 4d": 27, "Ba 5d": 1, "the rest": 4}, "shares_of_the_lowest_empty_state_percent": {"Nb 4d": 38, "Ti 3d": 31, "S 3p": 19, "Ba 5d": 6, "the rest": 6}}, "structure": {"cell": {"a": 6.875, "c": 34.123}, "sites": [["Ba", "6c", 0, 0, 0.1226], ["Ba", "6c", 0, 0, 0.2938], ["Ti", "6c", 0, 0, 0.4187], ["Nb", "3a", 0, 0, 0], ["Nb", "3b", 0, 0, 0.5], ["S", "18h", 0.1656, 0.8344, 0.2095], ["S", "18h", 0.1661, 0.8339, 0.6256]], "relaxed_in": "r²SCAN", "starting_structure": "a calculated one from the Alexandria database"}, "ground_state": {"method": "r²SCAN", "program": "our DFT code", "energy_above_hull_meV_per_atom": 27, "magnetic_order": "none"}, "notes_on_the_results": {"notes": ["Part of Ti 3d lies far down, among the s bands, which pull its lower mark down to −7.8 eV, and can pull its centre too, which comes out at −3.20 eV, so neither is given as a value.", "Part of Nb 4d lies far down, among the s bands, which pull its lower mark down to −10.2 eV, and can pull its centre too, which comes out at −4.17 eV, so neither is given as a value.", "The highest energy at which Ba 5p holds most of the states is −13.00 eV, with no empty range between that and the next filled states.", "The remaining notes are on the crystal's structure and ground state.", "Another structure of this formula, one from our own calculations in space group P-3m1, lies 27 meV per atom below the crystal.", "In r²SCAN, a gap as narrow as this crystal's is often half the real one, or less."]}, "run_times": {"this_property": ["Our DFT code, r²SCAN single point with density of states, 2 runs (20 atoms, 5×5×5 k-mesh, 10×10×10 k-mesh for the density of states): 44 to 50 s each on 16 vCPUs (AMD EPYC).", "Of these, the runs added for the analysis of the shells (methods run: r²SCAN) used 13 vCPU-minutes.", "Of these, the runs added for the analysis of the band edges (methods run: r²SCAN) used 12 vCPU-minutes.", "A calculation may also rest on runs that weren't added for it."]}}